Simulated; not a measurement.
{"formula": "ScAg", "space_group": "Pm-3m", "property": "phonon spectrum", "method": {"name": "harmonic phonons by finite displacements in r²SCAN", "program": "The DFT code for the forces and phonopy 4.13 for the interpolation, with our own scripts for the force constants and sums", "known_error": "In our tests on crystals that r²SCAN makes metals without moments, the entropy at 298 K was typically 2% from the measured one and at worst 13% too low (13 crystals), the highest optical frequency at Γ, without any longitudinal shift, typically 4% and at worst 14% (14), and the zone's boundary wasn't tested."}, "notes": ["The force constants are from frozen waves at 6 distinct wavevectors, on a superlattice that is at least 11 Å across.", "The electrons are smeared by 0.15 eV, which weakens any anomaly that comes from the Fermi surface.", "The sums over the modes are given whether or not the crystal survives to each temperature, and leave out anharmonicity, thermal expansion and the electrons' part.", "The k-points can move a metal's low modes far: in our tests a denser mesh raised one by half in one metal, and made a large imaginary one real in another.", "An instability that the Fermi surface causes between the calculated wavevectors could be missed, as could a weak one to a uniform strain.", "The Debye temperature is that of a Debye spectrum with the same mean frequency, and can lie far from the usual one, which rests on the sound waves.", "The dispersion's lines are in the reciprocal axes of the conventional cell, and run from Γ up to the wave that doubles the primitive cell. A point with * is interpolated, which is least sure for the lowest branches, and can make a real mode imaginary."], "values": {"has_imaginary_modes": false, "highest_frequency_cm-1": 223, "optical_frequencies_at_gamma_cm-1": [164, 164, 164], "frequencies_at_zone_boundary_cm-1": {"M": [32, 32, 84, 118, 207, 207], "R": [69, 69, 69, 211, 211, 211], "X": [87, 90, 90, 147, 147, 223]}, "dispersion_cm-1": {"(ζ, 0, 0)": {"ζ = 0": [0, 0, 0, 164, 164, 164], "ζ = 1/8*": [33, 33, 51, 162, 162, 170], "ζ = 1/4*": [62, 62, 80, 155, 155, 189], "ζ = 3/8*": [82, 82, 87, 149, 149, 213], "ζ = 1/2": [87, 90, 90, 147, 147, 223]}, "(ζ, ζ, 0)": {"ζ = 0": [0, 0, 0, 164, 164, 164], "ζ = 1/8*": [31, 45, 74, 159, 168, 168], "ζ = 1/4": [46, 75, 90, 144, 181, 190], "ζ = 3/8*": [40, 61, 85, 126, 199, 206], "ζ = 1/2": [32, 32, 84, 118, 207, 207]}, "(ζ, ζ, ζ)": {"ζ = 0": [0, 0, 0, 164, 164, 164], "ζ = 1/8*": [45, 45, 85, 166, 166, 166], "ζ = 1/4*": [70, 70, 79, 181, 181, 181], "ζ = 3/8*": [61, 72, 72, 197, 203, 203], "ζ = 1/2": [69, 69, 69, 211, 211, 211]}}, "density_of_states": {"bin_width_cm-1": 20, "percent_of_modes": [0, 2, 15, 16, 17, 0, 3, 10, 12, 10, 15, 0]}, "mean_frequency_cm-1": 124, "mean_frequency_by_element_cm-1": {"Sc": 172, "Ag": 77}, "debye_temperature_of_the_mean_frequency_K": 238, "widest_gap_cm-1": 26, "branch_groups": [{"branches": 3, "range_cm-1": [0, 92], "kinetic_energy_percent": {"Ag": 93}}, {"branches": 3, "range_cm-1": [118, 223], "kinetic_energy_percent": {"Sc": 93}}], "zero_point_energy_meV_per_atom": 23.1, "vibrational_free_energy_meV_per_atom": {"50 K": 22, "100 K": 16, "200 K": -11, "298 K": -48, "600 K": -208, "1000 K": -479}, "vibrational_entropy_J_per_K_mol_atoms": {"50 K": 6.8, "100 K": 17.3, "200 K": 32.1, "298 K": 41.5, "600 K": 58.6, "1000 K": 71.3}, "isochoric_heat_capacity_J_per_K_mol_atoms": {"50 K": 11.1, "100 K": 18.8, "200 K": 23.1, "298 K": 24.1, "600 K": 24.7, "1000 K": 24.9}, "isochoric_specific_heat_at_298_K_J_per_g_K": 0.315, "mean_on_site_force_constant_N_per_m": {"Sc": 82, "Ag": 44}, "rms_displacement_along_one_axis_at_298_K_Å": {"Sc": 0.098, "Ag": 0.127}, "rms_displacement_along_one_axis_at_0_K_Å": {"Sc": 0.05, "Ag": 0.048}}, "structure": {"cell": {"a": 3.415}, "sites": [["Sc", "1a", 0, 0, 0], ["Ag", "1b", 0.5, 0.5, 0.5]], "relaxed_in": "r²SCAN", "starting_structure": "a measured one from the Crystallography Open Database"}, "ground_state": {"method": "r²SCAN", "program": "dft", "energy_above_hull_meV_per_atom": 0, "magnetic_order": "none"}, "notes_on_the_results": {"notes": ["The zone's boundary is listed only where a wave doubles the cell. The softest mode there has 92% of its kinetic energy on Ag. Ag moves furthest."]}, "run_times": {"this_property": ["r²SCAN single point (2 atoms, 6,912 k-points): 9 s on 4 vCPUs (AMD EPYC).", "r²SCAN single point, 7 runs: from 19 s (2 atoms, 6,912 k-points) to 70 s (8 atoms, 1,728 k-points) on 16 vCPUs (AMD EPYC), summing to 4.5 min.", "phonopy, phonon spectrum and thermal properties from given force constants (2 atoms): 1 s on 4 vCPUs (Intel Xeon).", "phonopy, phonon density of states from given force constants (2 atoms): 2 s on 4 vCPUs (Intel Xeon).", "phonopy, phonon dispersion from given force constants (2 atoms): 2 s on 4 vCPUs (Intel Xeon).", "Together these used 72 vCPU-minutes."]}}